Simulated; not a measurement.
{"formula": "RbNb(AsO4)2", "space_group": "C2/m", "property": "electric field gradients and quadrupole couplings", "method": {"name": "r²SCAN", "program": "dft", "known_error": "In our tests on 74 crystals, 83 quadrupole couplings of various elements lay typically 10% from the measured ones, and within 25% four times in five, though small ones can be far off."}, "notes": ["The gradients are for atoms at rest. Vzz is the tensor's principal value of largest size. A coupling is the size of eQVzz/h, for the isotope's tabulated quadrupole moment Q (Stone, IAEA, INDC(NDS)-0833, 2021). A site's number counts its element's sites in the structure's order.", "The remaining notes are on the crystal's structure and ground state.", "In a wide-gap oxide of Ti, V, Nb, Ta, Mo or W, the gap in r²SCAN is typically 0 to 15% below the measured edge of absorption, by our tests."], "caution": "Some of these results are doubtful; see the notes after them.", "structure": {"cell": {"a": 8.728, "b": 5.478, "c": 8.469, "beta": 94.24}, "sites": [["Rb", "2a", 0, 0, 0], ["Nb", "2c", 0, 0, 0.5], ["As", "4i", 0.3652, 0, 0.7042], ["O", "4i", 0.2198, 0, 0.5576], ["O", "4i", 0.3139, 0, 0.8847], ["O", "8j", 0.0252, 0.2525, 0.3362]], "relaxed_in": "r²SCAN", "starting_structure": "a calculated one, made by putting other elements into a structure from the Materials Project or the Crystallography Open Database and relaxing it with the learned potential PET-OMat"}, "values": {"sites": {"Rb": {"Vzz_1e21_V_per_m2": -3.6, "asymmetry": 0.57, "isotope": "87Rb", "quadrupole_coupling_size_MHz": 11.6, "highest_NQR_line_MHz": 6.12}, "Nb": {"Vzz_1e21_V_per_m2": 3.44, "asymmetry": 0.91, "isotope": "93Nb", "quadrupole_coupling_size_MHz": 26.6, "highest_NQR_line_MHz": 4.11}, "As": {"Vzz_1e21_V_per_m2": -12.7, "asymmetry": 0.17, "Vzz_axis": "towards a neighbouring O", "isotope": "75As", "quadrupole_coupling_size_MHz": 95.7, "highest_NQR_line_MHz": 48.1}, "O1": {"Vzz_1e21_V_per_m2": 11.8, "asymmetry": 0.02, "isotope": "17O", "quadrupole_coupling_size_MHz": 7.31, "highest_NQR_line_MHz": 2.19}, "O2": {"Vzz_1e21_V_per_m2": 14.9, "asymmetry": 0.01, "isotope": "17O", "quadrupole_coupling_size_MHz": 9.22, "highest_NQR_line_MHz": 2.77}, "O3": {"Vzz_1e21_V_per_m2": 12.0, "asymmetry": 0.05, "isotope": "17O", "quadrupole_coupling_size_MHz": 7.42, "highest_NQR_line_MHz": 2.23}}}, "ground_state": {"method": "r²SCAN", "program": "dft", "energy_above_hull_meV_per_atom": 0, "magnetic_order": "none"}, "notes_on_the_results": {"notes": ["By Löwdin's projections, As's p orbital along the axis of Vzz holds 0.65 electrons, and the two across it 0.66 each on average. These counts move charge from anions to cations, so they compare only between sites with like neighbours, and to about 0.03 electron. In our tests an imbalance of under 0.2 electron followed the gradient poorly.", "Where the asymmetry is near 1, Vzz's sign and axis say little."]}, "run_times": {"this_property": ["r²SCAN single point with electric field gradients (12 atoms, 196 k-points): 16 s on 4 vCPUs (Intel Xeon).", "r²SCAN single point (12 atoms, 196 k-points): 22 s on 4 vCPUs (Intel Xeon).", "Together these used 2.5 vCPU-minutes."]}}